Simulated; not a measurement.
{"formula": "Rb2TiCl2F4", "space_group": "C2/m", "property": "refractive index and optical absorption", "method": {"name": "r²SCAN by independent particles, moved to HSE06's gap, without excitons, local fields, phonons or spin–orbit coupling", "program": "dft", "known_error": "In our tests on 54 crystals with direct gaps over 1.2 eV, it missed the refractive index measured below the gap by 3% on average, while Abbe numbers were about a quarter too high, and absorption near the edge was often only half the measured."}, "notes": ["The onsets share the error of HSE06's gap. We have no test on such crystals, and in our tests on other compounds of early transition metals HSE06 was usually wider than the measured gap, mostly an edge of absorption, by 0.4 to 1.0 eV.", "Coordinates of k are in the reciprocal axes of the conventional cell.", "The remaining notes are on the crystal's structure and ground state.", "The gap of a halide in r²SCAN is typically 25 to 35% too narrow, by our tests."], "values": {"refractive_index_at_long_wavelengths": 1.62, "electronic_permittivity": 2.62, "refractive_index_at_589_nm": 1.65, "refractive_index_at_589_nm_by_polarisation": {"at 23° from c": 1.59, "along b": 1.61, "at 20° from a": 1.72}, "birefringence_at_long_wavelengths": 0.109, "birefringence_at_589_nm": 0.13, "abbe_number": 33, "onset_of_direct_absorption_at_1_per_μm_eV": 4.95, "onset_above_band_gap_eV": 0.04, "onset_of_direct_absorption_at_10_per_μm_eV": 4.99, "direct_absorption_at_589_nm_per_μm": 0, "efficiency_of_an_ideal_solar_cell_0.5_μm_thick_by_direct_absorption_percent": 0.0}, "structure": {"cell": {"a": 12.087, "b": 6.173, "c": 5.116, "beta": 93.04}, "sites": [["Rb", "4i", 0.3612, 0, 0.346], ["Ti", "2a", 0, 0, 0], ["Cl", "4i", 0.1817, 0, 0.8263], ["F", "8j", 0.0461, 0.2165, 0.2323]], "relaxed_in": "r²SCAN", "starting_structure": "a calculated one from the Alexandria database"}, "ground_state": {"method": "r²SCAN", "program": "dft", "energy_above_hull_meV_per_atom": 29, "magnetic_order": "none"}, "notes_on_the_results": {"notes": ["Every transition is moved up by 1.19 eV, which makes the least direct gap 4.95 eV, as in HSE06. The band gap in HSE06 is 4.91 eV, and without phonons nothing is absorbed between the two.", "The transition across r²SCAN's least direct gap, at a point near k = (0.44, 0, 0), is forbidden or nearly so: its Kane energy 2|p|²/m is under 0.01 eV. The first transition at that point whose mean Kane energy is 1 eV or more lies 2.08 eV higher. But absorption is strong just above that gap, so the transition across the least direct gap doesn't describe the edge.", "The polarisations' onsets lie close together: their spread, from where one reaches 1 per μm to where all do, is 0.07 eV.", "Up to 12 eV, the mean ε₂, smoothed by 0.1 eV, has 7 peaks, of which the lowest in energy and the most prominent are 1.9 at 5.1 eV, 7.5 at 7.1 eV, 1.5 at 9.1 eV and 3.7 at 10.8 eV."]}, "run_times": {"this_property": ["HSE06 single point with band energies (9 atoms, 30 k-points, bands at 11 k-points): 14 s on 16 vCPUs (Intel Xeon).", "r²SCAN single point with independent-particle optics (9 atoms, 90 k-points, 78 bands, k·p interpolation between the k-points): 37 s on 4 vCPUs (Intel Xeon).", "r²SCAN single point with independent-particle optics (9 atoms, 90 k-points, 1 k-point for the optics, 25 empty bands): 14 s on 4 vCPUs (Intel Xeon).", "Together these used 7.1 vCPU-minutes."]}}